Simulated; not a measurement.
{"material": "amorphous Al₅₄Ba₂₅Si₁₆Zr₅ oxide", "nominal_atomic_percent": {"Al": 21.77, "Ba": 10.08, "O": 59.68, "Si": 6.45, "Zr": 2.02}, "how_its_cells_were_made": "The learned potential PET-MAD-S 1.6 cooled 6 melts of about 101 atoms (starting temperature 3200 to 4100 K) at 71 to 90 K/ps, with its pressure corrected to DFT's, to 45% of their starting temperature, and then to 300 K in a few ps. VASP, in r²SCAN+rVV10 without spin, then relaxed each glass's atoms and volume at 0 K. Springs kept the hot anions from pairing. So fast a quench leaves more disorder than a real glass has, and the composition may really crystallise or unmix.", "cells": 6, "density": {"method": "The volume that VASP's r²SCAN+rVV10 gave after the learned potential's quench.", "known_error": "It was 4% from the measured density (root mean square) in 45 oxide glasses and dense films.", "g_per_cm3": 3.74}, "thermal_conductivity": {"method": "Calculated by the harmonic theory of Allen and Feldman, in r²SCAN+rVV10 without spin, by our plane-wave PAW DFT code. That relaxed each cell's atoms again at its volume, to 0.003 eV/Å, and found its force constants by perturbation theory, at 500 eV and Γ. They were interpolated to 4×4×4 wavevectors, with the long-ranged forces of the Born charges. A mode's diffusivity sums its couplings to the others by the heat flux, and we gave that sum's delta function a Gaussian's standard deviation of 1.2 to 1.3 meV, which is four spacings of the lower half of the modes. The modes have Bose–Einstein statistics, and the structure is frozen at every temperature. Anharmonicity, the long free paths of sound waves, any electrons' heat and a film's interfaces are left out.", "known_error": "It usually reads low, and it failed its check on films. For about 55 bulk oxide glasses at room temperature, it gave a median 0.8 of the measured value, and 0.65 to 1.1 for eight in ten. About a quarter of those were measured as diffusivities, which we multiplied by our own heat capacities. For 19 oxide and nitride films the median was 0.8 too, but that range was 0.5 to 1.6, and it predicted the changes between one laboratory's films no better than assuming none. In–Zn and In–Ga–Zn oxides read 0.45 to 0.75, and no oxide of Hf or Zr could be checked. Other temperatures are nearly unchecked, and the cold values can be much lower still, as Si₃N₄'s was at 100 K.", "numerical_tests": "In tests on three to fourteen oxide cells each, other k-points, a higher cutoff or HSE06 moved the value at 300 K by under 2%. Twice the atoms moved Al₂O₃'s by 2%, and SiO₂'s by −1 ± 8%. VASP's force constants, with our own sum, agreed within 3% in two cells.", "cautions": ["Some of these results are doubtful; see the notes after them."], "at_300_k_w_per_m_k": 0.682, "its_standard_error_over_the_cells": 0.02, "by_cell_at_300_k_w_per_m_k": {"1": 0.678, "2": 0.711, "3": 0.694, "4": 0.637, "5": 0.644, "6": 0.73}, "thermal_diffusivity_at_300_k_mm2_per_s": 0.351, "by_temperature_w_per_m_k": {"100 K": 0.338, "150 K": 0.47, "200 K": 0.564, "250 K": 0.632, "300 K": 0.682, "400 K": 0.748, "500 K": 0.787, "600 K": 0.811}, "notes_on_the_results": {"cautions": ["In cell 6, some interpolated modes away from Γ are imaginary, and are left out."]}}, "minimum_thermal_conductivity": {"method": "Cahill and Pohl's formula, for comparison, with the speeds of sound from Voigt's averages of VASP's r²SCAN+rVV10 elastic constants. For those a learned potential proposed how the ions follow a strain.", "known_error": "For about 75 oxides and nitrides, the value at 300 K was a median 1.0 times the measured one, and 0.7 to 1.6 for eight in ten. Such cells' Young's moduli average about a fifth under the measured ones, so the speeds are probably a tenth low.", "longitudinal_and_transverse_speeds_km_per_s": [5.0, 2.71], "at_300_k_w_per_m_k": 0.88, "at_high_temperature_w_per_m_k": 0.97}, "thermodynamics": {"method": "Our harmonic sums over the same r²SCAN+rVV10 modes of our DFT code, at constant volume.", "known_error": "They weren't checked against measurements. They leave out anharmonicity, expansion, the glass transition and the configurational entropy.", "heat_capacity_j_per_g_k": {"100 K": 0.213, "150 K": 0.314, "200 K": 0.398, "250 K": 0.465, "300 K": 0.519, "400 K": 0.595, "500 K": 0.642, "600 K": 0.672}, "vibrational_entropy_at_300_k_j_per_k_and_mole_of_atoms": 18.2, "zero_point_energy_mev_per_atom": 82.2}, "vibrations": {"method": "Our sums over the same harmonic r²SCAN+rVV10 modes and Allen–Feldman diffusivities of our DFT code, with the cells pooled. A participation ratio is 1 where all atoms share a mode's energy equally.", "known_error": "They weren't checked against measurements. In four cells of various glasses, VASP's wavenumbers agreed within about 5 cm⁻¹ (root mean square). So small a cell describes the lowest band poorly, and overstates a localised mode's participation ratio.", "columns": ["per cent of the modes", "their mean diffusivity in mm²/s", "per cent of the conductivity at 300 K", "their mean participation ratio at Γ", "per cent of the infrared intensity at Γ, by the Born charges of every cell"], "by_wavenumber_per_cm": {"0 to 100": [10.5, 0.467, 20.1, 0.13, 1.4], "100 to 200": [14.5, 0.422, 24.3, 0.39, 3.9], "200 to 300": [14.1, 0.39, 20.3, 0.44, 4.8], "300 to 400": [12.7, 0.377, 15.8, 0.43, 7.4], "400 to 500": [9.9, 0.263, 7.5, 0.39, 8.5], "500 to 600": [7.6, 0.201, 3.7, 0.29, 8.5], "600 to 700": [8.7, 0.226, 3.8, 0.29, 14.5], "700 to 800": [7.2, 0.19, 2.2, 0.21, 15.5], "800 to 900": [6.4, 0.147, 1.1, 0.12, 16.0], "900 to 1000": [5.5, 0.158, 0.8, 0.11, 11.6], "1000 to 1100": [2.5, 0.142, 0.3, 0.07, 6.5], "1100 to 1200": [0.4, 0.046, 0.0, 0.02, 1.2], "1200 to 1300": [0.1, 0.023, 0.0, 0.02, 0.3]}}, "dielectric_response": {"method": "Perturbation theory in r²SCAN+rVV10 by our DFT code, on a shifted 2×2×2 mesh, with the ions' part from the harmonic modes at Γ. One soft mode can dominate that part in a cell, so these are medians over every cell.", "known_error": "These weren't themselves checked against measurements. In 356 oxide cells both constants were a median 2% above those of a method in VASP, whose static constant erred by about 25% against measured oxides. That one was 1.6 to 1.8 times too high for five of nine films with much La or Zr, and only 0.4 to 0.6 of the four highest measured constants, those of Nb₂O₅, SrTa₂O₆, LaLuO₃ and a bismuth borate.", "electronic_dielectric_constant": 2.81, "static_dielectric_constant": 9.41, "mean_born_charges_e": {"Al": 2.58, "Ba": 2.63, "O": -1.87, "Si": 3.1, "Zr": 4.26}}, "run_times": ["r²SCAN+rVV10 relaxation, perturbation theory with a field and Allen–Feldman sums in our DFT code, 6 runs (99 to 102 atoms): 391 to 535 s each on 16 vCPUs (AMD EPYC)."]}